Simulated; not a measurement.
{"property": "capture of carriers at a defect's level", "host": "monoclinic HfO₂", "formula": "HfO2", "space_group": "P2_1/c", "defect": "Ti on a site of Hf next to an interstitial H", "symbol": "Ti_Hf–H_i", "level": "(0/-1)", "method": "Every value is calculated by DFT, and not measured, in our plane-wave PAW DFT code. Each is under its method's name: the screened hybrid HSE06; DD-r²SCAN, which is r²SCAN with a share of 1/ε∞ = 0.22 of unscreened exact exchange; the middle-range hybrid HISS; or plain r²SCAN, whose gap is too narrow. The cell has 144 sites, on r²SCAN's lattice, with one mean-value k-point and smooth cutoffs centred on 510 eV (HSE06 and HISS) and 540 eV (DD-r²SCAN and r²SCAN). Each charge's start came from a search of many sites, shapes and spins in r²SCAN and HSE06, on an earlier build. HSE06 relaxed those starts. To find two states that a downhill path joins, one charge's structure is then given the other charge and relaxed. Each method relaxed both states at those spins, and followed each along the line through the minima, with closed shells kept unpolarised. Lower electronic states were searched for at both minima's structures, and not at the other points. The points take a looser SCF tolerance than the default, which moved a test's energy by under 0.2 meV. Where the carrier leaves its orbital on the defect, the difference of the two curves is extended as a straight line. Levels have Kumagai and Oba's correction (Phys. Rev. B 89, 195205), and count from that method's own band edges. The ions beyond the cell are added, as a second vibration that a point charge displaces, to the relaxation energies, Huang–Rhys factors, light, barriers and cross-sections. Cross-sections follow Alkauskas, Yan and Van de Walle (Phys. Rev. B 90, 075202), on each method's anharmonic curves. All take HSE06's electron–phonon coupling with the bands within 26 meV of the edge, uncorrected for the cell's charge, and a point charge's Sommerfeld factor at HSE06's harmonic mean mass. That analysis is by our own code. There is no spin–orbit coupling, dispersion term, vibrational entropy or narrowing of the gap by vibrations.", "lab_check": {"result": "This kind missed most of the marks that were set before it was compared with measurements. Only its levels passed. The figures are HSE06's, mostly for Si, Ge and GaN, and no gate oxide or silicon nitride was checked.", "levels": "Passed in HSE06 and DD-r²SCAN, and missed in the other two. 55 of 57 were found, and missed by 0.13 eV on average (10% of the gap), and by up to 0.67. DD-r²SCAN's missed by 0.13, HISS's by 0.18 and r²SCAN's by 0.28. Differences within a host missed by 0.14 eV, which is 90% of their mean size, though those over 0.2 eV had the right sign in 93% of pairs. The only three in oxides (Ga₂O₃ and ZnO) were all about 0.4 eV too shallow (34 to 71% of their depth). HSE06's gaps of GaN and AlN are 8% too narrow, and the other hybrids' 5 to 16% too wide. Oxides' gaps may be further off.", "relaxation_energies": "Missed. 20 were too large by 0.17 eV on average (53% of the measured mean), as an offset and not a factor, and the other hybrids' were larger still. In GaN about 0.07 eV of that comes from how the measured ones are defined. Changes within a host were good to 28%, and those over 0.1 eV had the right sign in 96% of pairs. Ten phonon energies were 37% too low, largely as they leave out the ions beyond the cell.", "light": "Missed. All 16 energies were too low, by 0.45 eV on average (17%; DD-r²SCAN's missed by 12% and HISS's by 11%) and by up to 1.3 in ZnO, though changes over 0.2 eV within a host all had the right sign. Ten widths in GaN were within 11% on average, but their order was unreliable.", "cross_sections": "Missed badly. 30 of 44 got a value. The 16 that release under three times their relaxation energy were off by a median factor of 10, and by up to 10⁵. The other 14 were off by a median factor of about 6,000, and by up to 10¹⁰ or more, nearly all too low, as were all 7 at attractive centres.", "barriers": "Missed. The cross-sections' own had a value for only 11, which missed by 0.02 eV on average, or as much as their size. Of the 16 classical barriers on the curves, 8 were under 0.1 eV, and the rest were 0.12 to 2.3 eV. So a high barrier or a small cross-section here doesn't show that the real capture is slow."}, "known_error": "A random sample, of 69 levels of 25 defects, was repeated in HSE06 in a cell about twice as large, at one k-point. In gaps over 2 eV the levels moved by 0.3% of the gap on average, the relaxation energies by 1.5% of their mean and the barriers by 5% of theirs. In narrower gaps those were 1.3%, 7% and 27%, the last mostly in a few cases. Cross-sections typically moved under twofold, but at worst by over 10⁵ (in Ge). By the later, fuller set of those repeats, about one in nine distances between the minima, and one in seven Huang–Rhys factors, moved by 10% or more. Searching 26 crossings in all coordinates changed their barriers by about 20% of their mean, and lowered 5 by over 0.1 eV. In a small cell, VASP's HSE06 repeated 172 sums of the two relaxation energies to 0.3% of their mean in the wider gaps, and to 0.5% in the narrower. In one more it ended in another electronic state, and was 55% higher. A barrier that rests on an extended curve is rough. Searching 61 defects again, with three times the random moves, found a lower state at 7 of their 183 stable charges (4%).", "definitions": "Q is the mass-weighted distance along the straight line from the higher charge's minimum (x = 0) to the lower's (x = 1). A charge's relaxation energy is its energy at the other's structure above its own minimum. Its phonon energy is from the cell's curvature along Q about that minimum, and its Huang–Rhys factor counts the phonons in its relaxation. A barrier on the curves is the least classical energy at which the two states meet, with the carrier at its band's edge. Tunnelling or a crossing off the line can make a real activation energy far lower, and a repulsive centre's field adds to it. Marcus's is (released − λ)²/4λ, for the mean relaxation energy λ, where the two are within twofold. A capture is inverted if it releases more than the final charge's relaxation energy. Light's energies are vertical ones, between the level and that band's edge. They're given where they lie in the gap and both charges keep the carrier on the defect, and don't show that it glows. A width is at half height, for a Gaussian. It takes one vibration along the line for all those in the cell, and so is narrower than they would give wherever soft and stiff ones both take part. A cross-section is for direct capture by many phonons alone, into one final structure, and is the coefficient over √(3kT/m), with the density-of-states mass. It leaves out capture through excited or hydrogen-like states, other vibrations, Auger capture and light, so a real one can be far larger. The carrier is taken to be in its band, though many oxides trap holes by themselves. A host's atom between the sites, with an empty site beside it, has sometimes just swung aside by about 1 Å, with its bonds whole. A small v is a vacancy.", "notes_with_values_in_HSE06_unless_they_name_another_method": ["In this host HSE06 traps a hole with no defect, about 0.11 eV from its band's edge. So a defect binds one only by as much as its level is deeper than that.", "Some of these results are doubtful; see the notes after them."], "band_gap_eV": {"HSE06": 5.72, "DD-r²SCAN": 6.58, "HISS": 6.58, "r²SCAN": 4.59}, "level_above_valence_band_eV": {"HSE06": 4.36, "DD-r²SCAN": 4.91, "HISS": 5.36, "r²SCAN": 3.19}, "distance_between_the_minima_u½Å": {"HSE06": 4.81, "DD-r²SCAN": 4.76, "HISS": 4.59, "r²SCAN": 5.01}, "longest_move_of_an_atom_Å": {"HSE06": 1.1, "DD-r²SCAN": 1.11, "HISS": 1.15, "r²SCAN": 1.05}, "part_of_each_relaxation_energy_from_ions_beyond_the_cell_eV": 0.28, "states": [{"charge": 0, "net_spin_μB": 1, "structure_in_HSE06": "One Ti lies on a 7-fold site of Hf, with 7 O at 2.00 to 2.38 Å. One H lies between the sites, with 1 O at 0.97 Å. Those two atoms are 2.94 Å apart.", "relaxation_energy_eV": {"HSE06": 3.23, "DD-r²SCAN": 3.4, "HISS": 3.9, "r²SCAN": 2.62}, "phonon_energy_meV": {"HSE06": 94, "DD-r²SCAN": 100, "HISS": 107, "r²SCAN": 86}, "Huang_Rhys_factor": {"HSE06": 35.0, "DD-r²SCAN": 35.0, "HISS": 37.0, "r²SCAN": 31.0}}, {"charge": -1, "net_spin_μB": 0, "structure_in_HSE06": "One Ti lies on a 7-fold site of Hf, with 1 H at 1.62 Å and 7 O at 1.93 to 2.41 Å. One H lies between the sites, with 1 Ti at 1.62 Å, 6 O at 2.07 to 2.42 Å and 1 Hf at 2.45 Å. Those two atoms are 1.62 Å apart.", "relaxation_is_a_rough_one_from_an_extended_curve_in": "r²SCAN", "relaxation_energy_eV": {"HSE06": 2.35, "DD-r²SCAN": 2.55, "HISS": 2.23, "r²SCAN": 2.89}, "phonon_energy_meV": {"HSE06": 76, "DD-r²SCAN": 79, "HISS": 86, "r²SCAN": 67}, "Huang_Rhys_factor": {"HSE06": 31.0, "DD-r²SCAN": 32.0, "HISS": 26.0, "r²SCAN": 42.0}}], "electron_capture": {"reaction": "Ti_Hf–H_i(0) + e⁻ → Ti_Hf–H_i(-1)", "centre": "neutral", "energy_released_eV": {"HSE06": 1.36, "DD-r²SCAN": 1.67, "HISS": 1.22, "r²SCAN": 1.39}, "barrier_rests_on_an_extended_curve_in": "r²SCAN", "Marcus's_barrier_eV": {"HSE06": 0.18, "DD-r²SCAN": 0.14, "HISS": 0.28, "r²SCAN": 0.17}, "absorbed_light_that_frees_the_carrier_eV": {"HSE06": 4.59, "DD-r²SCAN": 5.07, "HISS": 5.12, "r²SCAN": 4.02}, "direct_multiphonon_cross_section_at_300_K_cm²": {"HSE06": "under 1e-24", "DD-r²SCAN": 1.1e-23, "HISS": "under 1e-24", "r²SCAN": "under 1e-24"}, "in_HSE06": {"coupling_eV_per_u½Å": 0.057, "coupling_taken_at": "Ti_Hf–H_i(-1)", "Sommerfeld_factor_at_300_K": 1.0}}, "hole_capture": {"reaction": "Ti_Hf–H_i(-1) + h⁺ → Ti_Hf–H_i(0)", "centre": "attractive", "energy_released_eV": {"HSE06": 4.36, "DD-r²SCAN": 4.91, "HISS": 5.36, "r²SCAN": 3.19}, "Marcus's_barrier_eV": {"HSE06": 0.22, "DD-r²SCAN": 0.31, "HISS": 0.43, "r²SCAN": 0.02}, "emitted_light_eV": {"HSE06": 1.13, "DD-r²SCAN": 1.51, "HISS": 1.45, "r²SCAN": 0.57}, "its_width_at_0_K_eV": {"HSE06": 0.54, "DD-r²SCAN": 0.55, "HISS": 0.58}, "doubts_on_the_cross_section": "In HSE06, DD-r²SCAN, HISS and r²SCAN the curves cross close to the minimum at which the coupling was taken, where a coupling that is linear in the move vanishes, so the cross-section may be off tenfold or more, mostly by being too small. An attractive centre often captures much faster through its hydrogen-like states.", "direct_multiphonon_cross_section_at_300_K_cm²": {"HSE06": 7.1e-18, "DD-r²SCAN": 8.5e-20, "HISS": 4.7e-19, "r²SCAN": 8.5e-16}, "its_range_among_the_hybrids_in_decades": 1.9, "in_HSE06": {"coupling_eV_per_u½Å": 0.048, "coupling_taken_at": "Ti_Hf–H_i(-1)", "Sommerfeld_factor_at_300_K": 15.0, "coefficient_at_300_K_cm³_per_s": 4.7e-11, "cross_section_cm²": {"150 K": 9.6e-18, "450 K": 9.7e-18}, "its_activation_energy_near_300_K_eV": 0.01}}, "agreement_between_methods": {"the_level_lies": {"in the gap's upper half": "HSE06, DD-r²SCAN, HISS and r²SCAN"}, "the_lower_barrier_on_the_curves_is": {"the hole's": "HSE06 and r²SCAN", "the electron's": "DD-r²SCAN", "neither, within 0.05 eV or both too high": "HISS"}, "the_electron's_capture_is": {"not inverted": "HSE06, DD-r²SCAN, HISS and r²SCAN"}, "the_hole's_capture_is": {"inverted": "HSE06, DD-r²SCAN, HISS and r²SCAN"}, "range_of_λ_among_the_hybrids_as_percent_of_its_mean": 9}, "atoms_in_HSE06": {"orbital_that_takes_the_carrier": "By Löwdin's projections at x = 0.5 and one k-point, which can make like atoms differ, it has 44% on Ti1 (mostly d), 23% on H1 (mostly s) and 10% on O1 (mostly p), and 1% on the half of the atoms that is furthest from the defect.", "bonds_and_near_distances_that_change_most_Å_from_0_to_-1": ["Ti1–H1 2.937 → 1.616", "O1–H1 0.974 → 2.206", "Hf1–H1 2.366 → 2.938", "O8–Ti1 2.236 → 2.408", "Hf3–O1 2.286 → 2.124", "O6–Ti1 2.148 → 2.306"], "columns": "atom | place at x = 0, in Å from the defect's middle | move to x = 1, in Å | moments at x = 0 and 1, in μB | Bader charges likewise", "nearest_atoms": ["H1 | -0.57 -0.12 1.35 | 0.36 0.13 -1.03 | 0.00 0.00 | 0.61 -0.29", "Ti1 | 0.57 0.12 -1.35 | -0.09 -0.01 0.20 | 0.88 0.00 | 2.10 2.22", "O1 | -0.94 0.60 1.89 | -0.17 0.26 0.25 | 0.00 0.00 | -1.34 -1.36", "O2 | -1.55 -1.79 1.06 | -0.02 -0.06 0.02 | 0.00 0.00 | -1.37 -1.36", "O3 | -1.07 -0.99 -1.56 | -0.02 0.04 0.04 | 0.01 0.00 | -1.34 -1.31", "O4 | -0.51 1.65 -0.58 | 0.03 0.15 -0.13 | 0.01 0.00 | -1.35 -1.31", "O5 | -0.15 0.79 -3.17 | 0.01 -0.03 0.07 | 0.01 0.00 | -1.34 -1.33", "O6 | 2.17 1.23 -2.26 | 0.01 -0.01 0.02 | 0.01 0.00 | -1.40 -1.40", "O7 | 1.23 -1.35 0.17 | 0.09 -0.04 -0.07 | 0.02 0.00 | -1.41 -1.37", "O8 | 1.69 -1.45 -2.48 | 0.01 -0.02 0.00 | 0.01 0.00 | -1.40 -1.39", "O9 | 0.80 -1.42 2.76 | 0.01 0.00 -0.03 | 0.00 0.00 | -1.41 -1.41", "Hf1 | -2.88 -0.37 1.78 | 0.15 0.06 0.01 | 0.00 0.00 | 2.76 2.77", "O10 | 1.80 1.19 0.39 | -0.01 -0.02 -0.03 | 0.01 0.00 | -1.40 -1.39", "Hf2 | 0.26 2.34 1.27 | -0.10 -0.12 0.01 | 0.01 0.00 | 2.77 2.76", "Hf3 | -0.25 0.07 4.00 | -0.03 0.06 -0.05 | 0.00 0.00 | 2.77 2.77"]}, "curves_in_HSE06": {"columns": "x | Q in u½Å | the cell's energy in eV above its own minimum, of Ti_Hf–H_i(0) | of Ti_Hf–H_i(-1). Brackets mark a point that the curve leaves out, as one charge's electrons are changing their state there or before it, and a dash one that wasn't obtained.", "points": ["-0.28 | -1.35 | 2.562 | 4.687", "-0.21 | -1.00 | 1.401 | 3.521", "-0.14 | -0.68 | 0.618 | 2.728", "-0.08 | -0.40 | 0.201 | 2.300", "0.00 | 0.00 | 0.000 | 2.067", "0.10 | 0.48 | 0.221 | 2.192", "0.20 | 0.96 | 0.735 | 2.432", "0.30 | 1.44 | 1.334 | 2.478", "0.40 | 1.92 | 1.823 | 2.254", "0.50 | 2.40 | 2.084 | 1.858", "0.60 | 2.88 | 2.180 | 1.378", "0.70 | 3.36 | 2.243 | 0.886", "0.80 | 3.85 | 2.354 | 0.448", "0.90 | 4.33 | 2.570 | 0.128", "1.00 | 4.81 | 2.949 | 0.000", "1.11 | 5.33 | 3.647 | 0.201", "1.18 | 5.68 | 4.374 | 0.639", "1.26 | 6.05 | 5.416 | 1.446", "1.33 | 6.39 | (6.764) | 2.656"]}, "host_crystal": {"primitive_cell_Å": ["5.1136 0.0000 -0.0068", "0.0000 5.1816 0.0000", "-0.8647 0.0000 5.2237"], "supercell_matrix": [[-1, 2, -1], [1, 2, 1], [2, -1, -1]], "nearest_image_Å": 12.4, "means_over_directions_in_r²SCAN": {"optical_permittivity": 4.55, "static_permittivity": 17.6, "mean_longitudinal_optical_phonon_meV": 83}, "masses_of_one_band_and_valley_in_HSE06": {"electron": {"density_of_states": 1.6, "harmonic_mean": 1.3}, "hole": {"density_of_states": 3.1, "harmonic_mean": 2.7}}}, "notes_on_the_results": {"notes_with_values_in_HSE06_unless_they_name_another_method": ["This Ti_Hf–H_i(0) lies 0.35 eV above the lowest that was found at that charge, and so is metastable. The level between the two charges' lowest states is at 4.71 eV from the valence band's edge.", "Ti_Hf–H_i(-1) is never the lowest charge (a negative U), by at least 0.31 eV: 0 and -2 are equal at 4.40 eV from the valence band's edge.", "At the other charge's structure Ti_Hf–H_i(-1) has a lower electronic state than the one whose values are given: by 0.76 eV in HSE06 (net spin 2 μB), 1.05 eV in DD-r²SCAN (net spin 2 μB) and 0.89 eV in HISS (net spin 2 μB).", "In HSE06, DD-r²SCAN and HISS a curve has a hump between the minima, so the straight line is a poor path, and its barriers, phonon energies and cross-sections may be far off.", "In r²SCAN an atom moves by over 0.6 Å, so one straight vibration describes the change only roughly."]}, "run_times": ["HSE06 relaxation and search for lower electronic states in our DFT code, 4 runs (145 atoms): 32 to 66 s each on one H100.", "HSE06 in our DFT code: both charges' relaxations, the points of both curves, and the searches for lower electronic states (145 atoms): 391 s on one H100.", "HSE06 relaxation of the perfect supercell, and band edges in the primitive cell, in our DFT code (144 atoms): 19 s on one H200.", "HSE06 electron–phonon couplings with the band edges in our DFT code (145 atoms): 71 s on one H100.", "DD-r²SCAN in our DFT code: both charges' relaxations, the points of both curves, and the searches for lower electronic states (145 atoms): 469 s on one H100.", "DD-r²SCAN relaxation of the perfect supercell, and band edges in the primitive cell, in our DFT code (144 atoms): 17 s on one H200.", "HISS in our DFT code: both charges' relaxations, the points of both curves, and the searches for lower electronic states (145 atoms): 469 s on one H100.", "HISS relaxation of the perfect supercell, and band edges in the primitive cell, in our DFT code (144 atoms): 49 s on one H200.", "r²SCAN in our DFT code: both charges' relaxations, the points of both curves, and the searches for lower electronic states (145 atoms): 1,762 s on 32 vCPUs (AMD EPYC 9755).", "r²SCAN relaxation of the perfect supercell, and band edges in the primitive cell, in our DFT code (144 atoms): 20 s on 32 vCPUs (AMD EPYC)."]}